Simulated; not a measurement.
{"series": "H_S in monolayer WS₂", "what_changes": "the biaxial strain", "about": "These values are gathered from the members' own records, and the series may have further members that aren't given here. A pair of members is compared in the methods that have both. The methods disagree on it if two put it in opposite orders, each by more than any stated margin, and it's otherwise too close to tell if one is within that margin. Signs are counted likewise. A percentage is null where the mean size is within the margin. Agreement between methods doesn't show that they're right.", "quantities": [{"quantity": "the neutral defect's formation energy, with every element from its own phase, in eV", "methods_and_checks": ["Plane-wave DFT, of single defects or pairs in free-standing monolayers, in cells of 72 to 252 sites at Γ, with no spin–orbit coupling. Each charge's lowest shape and spin was searched for, and charged cells are corrected to a lone defect. HSE06, r²SCAN+rVV10 and rev-vdW-DF2 are relaxed on their own lattices. The screened hybrid, whose exact exchange follows the sheet's screening, is a single point on HSE06's structure. X_Y is X on a site of Y, v a vacancy, ad an adatom and i an interstitial. The levels missed their lab check, by about 15% of the gap against 12 that were measured on substrates, and ordered those no better than chance. HSE06's type of doping was right in 24 of 26 cases. No formation energy was checked against a measurement."], "members": [{"member": "-2%", "HSE06": 2.62, "r²SCAN+rVV10": 2.62, "rev-vdW-DF2": 2.61}, {"member": "0%", "HSE06": 2.9, "r²SCAN+rVV10": 2.92, "rev-vdW-DF2": 2.89}, {"member": "+2%", "HSE06": 3.09, "r²SCAN+rVV10": 3.13, "rev-vdW-DF2": 3.1}, {"member": "+4%", "HSE06": 3.23, "r²SCAN+rVV10": 3.27, "rev-vdW-DF2": 3.24}], "agreement": {"margin": 0.1, "all methods": {"on_each_member's_sign": {"agree": 4, "disagree": 0}, "on_each_pair's_order": {"agree": 6, "disagree": 0}}, "r²SCAN+rVV10 against HSE06": {"on_each_member's_sign": {"agree": 4, "disagree": 0}, "on_each_pair's_order": {"agree": 6, "disagree": 0}, "mean_difference": 0.025, "mean_absolute_difference_as_percent_of_the_mean_size": 0.8, "mean_absolute_difference_in_changes_between_members_as_percent_of_their_mean_size": 6.9}, "rev-vdW-DF2 against HSE06": {"on_each_member's_sign": {"agree": 4, "disagree": 0}, "on_each_pair's_order": {"agree": 6, "disagree": 0}, "mean_difference": 0.0, "mean_absolute_difference_as_percent_of_the_mean_size": 0.3, "mean_absolute_difference_in_changes_between_members_as_percent_of_their_mean_size": 4.0}}}, {"quantity": "the (+1/0) level, in eV above the middle of each method's own gap", "methods_and_checks": ["Plane-wave DFT, of single defects or pairs in free-standing monolayers, in cells of 72 to 252 sites at Γ, with no spin–orbit coupling. Each charge's lowest shape and spin was searched for, and charged cells are corrected to a lone defect. HSE06, r²SCAN+rVV10 and rev-vdW-DF2 are relaxed on their own lattices. The screened hybrid, whose exact exchange follows the sheet's screening, is a single point on HSE06's structure. X_Y is X on a site of Y, v a vacancy, ad an adatom and i an interstitial. The levels missed their lab check, by about 15% of the gap against 12 that were measured on substrates, and ordered those no better than chance. HSE06's type of doping was right in 24 of 26 cases. No formation energy was checked against a measurement."], "members": [{"member": "-2%", "note": "HSE06's gap is 2.55 eV.", "HSE06": -0.5, "screened hybrid": -0.5, "r²SCAN+rVV10": -0.48, "rev-vdW-DF2": -0.43}, {"member": "0%", "note": "HSE06's gap is 2.36 eV.", "HSE06": -0.47, "screened hybrid": -0.45, "r²SCAN+rVV10": -0.44, "rev-vdW-DF2": -0.43}, {"member": "+2%", "note": "HSE06's gap is 1.87 eV.", "HSE06": -0.48, "screened hybrid": -0.46, "r²SCAN+rVV10": -0.47, "rev-vdW-DF2": -0.4}, {"member": "+4%", "note": "HSE06's gap is 1.38 eV.", "HSE06": -0.56, "screened hybrid": -0.53, "r²SCAN+rVV10": -0.54, "rev-vdW-DF2": -0.46}], "agreement": {"margin": 0.1, "all methods": {"on_each_member's_sign": {"agree": 4, "disagree": 0}, "on_each_pair's_order": {"agree": 0, "disagree": 0, "too_close_to_tell": 6}}, "screened hybrid against HSE06": {"on_each_member's_sign": {"agree": 4, "disagree": 0}, "on_each_pair's_order": {"agree": 0, "disagree": 0, "too_close_to_tell": 6}, "mean_difference": 0.0175, "mean_absolute_difference_as_percent_of_the_mean_size": 3.5, "mean_absolute_difference_in_changes_between_members_as_percent_of_their_mean_size": null}, "r²SCAN+rVV10 against HSE06": {"on_each_member's_sign": {"agree": 4, "disagree": 0}, "on_each_pair's_order": {"agree": 0, "disagree": 0, "too_close_to_tell": 6}, "mean_difference": 0.02, "mean_absolute_difference_as_percent_of_the_mean_size": 4.0, "mean_absolute_difference_in_changes_between_members_as_percent_of_their_mean_size": null}, "rev-vdW-DF2 against HSE06": {"on_each_member's_sign": {"agree": 4, "disagree": 0}, "on_each_pair's_order": {"agree": 0, "disagree": 0, "too_close_to_tell": 6}, "mean_difference": 0.0725, "mean_absolute_difference_as_percent_of_the_mean_size": 14.4, "mean_absolute_difference_in_changes_between_members_as_percent_of_their_mean_size": null}}}, {"quantity": "the (0/-1) level, in eV above the middle of each method's own gap", "methods_and_checks": ["Plane-wave DFT, of single defects or pairs in free-standing monolayers, in cells of 72 to 252 sites at Γ, with no spin–orbit coupling. Each charge's lowest shape and spin was searched for, and charged cells are corrected to a lone defect. HSE06, r²SCAN+rVV10 and rev-vdW-DF2 are relaxed on their own lattices. The screened hybrid, whose exact exchange follows the sheet's screening, is a single point on HSE06's structure. X_Y is X on a site of Y, v a vacancy, ad an adatom and i an interstitial. The levels missed their lab check, by about 15% of the gap against 12 that were measured on substrates, and ordered those no better than chance. HSE06's type of doping was right in 24 of 26 cases. No formation energy was checked against a measurement."], "members": [{"member": "-2%", "note": "HSE06's gap is 2.55 eV.", "HSE06": 0.62, "screened hybrid": 0.64, "r²SCAN+rVV10": 0.66, "rev-vdW-DF2": 0.72}, {"member": "0%", "note": "HSE06's gap is 2.36 eV.", "HSE06": 0.66, "screened hybrid": 0.67, "r²SCAN+rVV10": 0.67, "rev-vdW-DF2": 0.7}, {"member": "+2%", "note": "HSE06's gap is 1.87 eV.", "HSE06": 0.69, "screened hybrid": 0.69, "r²SCAN+rVV10": 0.67, "rev-vdW-DF2": 0.73}, {"member": "+4%", "note": "HSE06's gap is 1.38 eV.", "HSE06": 0.63, "screened hybrid": 0.64, "r²SCAN+rVV10": 0.61, "rev-vdW-DF2": 0.67}], "agreement": {"margin": 0.1, "all methods": {"on_each_member's_sign": {"agree": 4, "disagree": 0}, "on_each_pair's_order": {"agree": 0, "disagree": 0, "too_close_to_tell": 6}}, "screened hybrid against HSE06": {"on_each_member's_sign": {"agree": 4, "disagree": 0}, "on_each_pair's_order": {"agree": 0, "disagree": 0, "too_close_to_tell": 6}, "mean_difference": 0.01, "mean_absolute_difference_as_percent_of_the_mean_size": 1.5, "mean_absolute_difference_in_changes_between_members_as_percent_of_their_mean_size": null}, "r²SCAN+rVV10 against HSE06": {"on_each_member's_sign": {"agree": 4, "disagree": 0}, "on_each_pair's_order": {"agree": 0, "disagree": 0, "too_close_to_tell": 6}, "mean_difference": 0.0025, "mean_absolute_difference_as_percent_of_the_mean_size": 3.5, "mean_absolute_difference_in_changes_between_members_as_percent_of_their_mean_size": null}, "rev-vdW-DF2 against HSE06": {"on_each_member's_sign": {"agree": 4, "disagree": 0}, "on_each_pair's_order": {"agree": 0, "disagree": 0, "too_close_to_tell": 6}, "mean_difference": 0.055, "mean_absolute_difference_as_percent_of_the_mean_size": 8.5, "mean_absolute_difference_in_changes_between_members_as_percent_of_their_mean_size": null}}}]}